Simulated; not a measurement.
{"material": "amorphous SiO₂/largely crystalline HfO₂ with an oxide layer of 75% Sn and 25% Mo", "family": "dipole layers between amorphous silica and largely crystalline hafnia", "design": {"dopant": "Sn", "codopant": "Mo", "share": 25}, "added_cations_1e14_per_cm2": {"Mo": 1.81, "Sn": 5.44}, "method": "Learned potentials made this structure. NEP89 quenched the two films, and PET-MAD relaxed them, and then, with every mass set to 25 u, melted the middle of the stack at 5000 K, held it at 3200 K for 4.5 ps, cooled it to 1400 K in 9 ps and then to 100 K, and relaxed it. r²SCAN at 500 eV (PAW, Γ point, dipole correction) then relaxed it for up to 12 steps, towards 0.12 eV/Å. Atoms tagged 0 stayed where the potentials put them, and those tagged 2 moved as one body. The undoped stacks' and crystalline oxides' values were calculated beforehand in the DFT code, with the same PAW files. A threshold shift is the vacuum step of a blank, which is the same stack with a layer of HfO₂, less this stack's.", "check_against_measurements": "This method missed its check: for six elements, differences between mean shifts were 0.32 V off, where 0.25 was allowed and predicting no change gives 0.44. That supports a large change's direction, and not its size. The other quantities are unchecked. No measured shift was compared for Mo. No measured shift was compared for Sn.", "limits": "There is no silicon channel, gate metal or fixed charge, and the layer was put at the interface by hand. The potentials have no explicit long-range electrostatics. PET-MAD's energies favour large dipoles more than r²SCAN's do, so it probably exaggerates differences between layers. The slab's free faces can set its gap. The melt's height is fixed by an assumed volume for each oxide, which the added thickness mostly repeats.", "note": "This is one small glass. Its step scatters from glass to glass by 0.6 to 1.2 V, depending on the layer, so only the mean of many is a prediction. A state's shares are as the DFT code divides it among the atoms, and another division would give other shares.", "zero_of_the_shifts": "The blank only adds HfO₂ to HfO₂, which should shift nothing, yet its vacuum step lies 0.26 ± 0.05 V from that of the stack with no layer, for an unknown cause. So the zero of these shifts is unsure by about that much, and those from the blank were mostly more negative than the measured ones. This layer's mean shift is negative from the blank and positive from the stack with no layer, so the calculation doesn't show which way it moves a threshold.", "threshold_shift_of_all_cells_V": {"mean": -0.128, "standard_error": 0.074, "cells": 120, "mean_from_the_stack_with_no_layer": 0.146}, "r2SCAN": {"vacuum_step_hafnia_less_silica_eV": 0.052, "slab_gap_eV": 0.692, "highest_filled_state_shares": {"O": 0.94, "Si": 0.0, "Hf": 0.03, "Mo": 0.01, "Sn": 0.01}, "lowest_empty_state_shares": {"O": 0.56, "Si": 0.05, "Hf": 0.0, "Mo": 0.0, "Sn": 0.39}, "threshold_shift_V": -1.678, "largest_force_left_eV_per_angstrom": 0.668, "dopants": {"Mo": {"effective_coordination_number": 3.95, "oxygen_bond_angstrom": 1.788, "share_of_its_oxygens_on_Si": 0.22, "share_of_its_oxygens_on_Hf": 0.56}, "Sn": {"effective_coordination_number": 4.67, "oxygen_bond_angstrom": 2.014, "share_of_its_oxygens_on_Si": 0.46, "share_of_its_oxygens_on_Hf": 0.5}}, "Si_O_Si_bridges": 41, "oxygens_on_one_Si": 14, "O_O_bonds": 0}, "structure_from_the_learned_potentials": {"cell_angstrom": [10.5, 10.5, 30.0], "elements": "O Si O O O O O O O O O O O Si Si Si O O Si Si O O O O Si Si O Si Si O Si O Si O O O O Si O Si Si O O O Si O O O O O Si O O O O O O O Si O Si O Si O O Si Si Si Si O O O O Hf O O O Hf O O O Hf O O Hf O O Hf Hf O O Hf O O O O Hf O O O O Hf Hf O Hf O Hf Hf O Hf O O O Hf O O Hf O O Hf O O O Hf Hf O Hf O O O O Hf Hf O O Hf O O O O O Hf O O O Mo Sn O Sn Sn O O O Sn O O O O Mo O Sn O O O O O O Sn O O", "tags": "10011000111011110011001000001110011011000111110101101001111000011100110012112122211122112221111112212122222121121222112122112111221221122111222111111111111111111111111111", "positions_angstrom": [[7.16, 7.317, 14.824], [8.002, 7.991, 6.195], [7.133, 3.147, 7.566], [7.942, 6.515, 9.563], [0.724, 0.691, 10.009], [8.863, 3.274, 5.658], [6.727, 7.056, 5.809], [1.797, 2.548, 8.645], [7.915, 0.43, 11.637], [8.38, 5.833, 16.909], [1.54, 8.455, 13.46], [3.029, 1.208, 6.731], [9.857, 9.552, 12.545], [6.603, 8.521, 13.924], [9.142, 5.33, 13.36], [4.052, 8.691, 15.375], [7.755, 9.486, 5.534], [6.931, 1.698, 5.31], [6.499, 4.567, 12.017], [3.486, 5.014, 12.336], [6.109, 5.636, 7.942], [7.339, 0.576, 7.67], [7.2, 3.102, 12.156], [2.779, 5.827, 8.547], [5.842, 5.8, 6.354], [6.678, 1.872, 8.437], [9.803, 2.257, 8.114], [6.895, 0.259, 6.111], [4.18, 8.779, 9.611], [1.308, 5.55, 15.953], [0.856, 4.391, 11.31], [10.271, 7.116, 8.326], [10.006, 3.238, 6.796], [2.714, 8.035, 9.731], [2.787, 5.716, 13.573], [5.298, 10.439, 6.113], [6.142, 5.108, 10.526], [6.816, 1.612, 11.611], [10.113, 4.796, 7.242], [2.876, 5.554, 6.947], [8.895, 7.682, 8.985], [4.997, 4.497, 12.702], [5.488, 1.237, 12.504], [4.95, 8.28, 14.054], [8.507, 9.408, 11.691], [0.372, 0.02, 14.768], [8.03, 8.326, 7.78], [3.638, 6.012, 11.061], [1.516, 6.285, 6.362], [6.789, 10.045, 14.508], [0.745, 9.838, 13.314], [4.183, 9.732, 8.279], [6.772, 1.939, 10.016], [0.881, 2.665, 6.146], [4.234, 6.1, 6.224], [8.946, 8.76, 10.234], [4.151, 9.816, 10.86], [2.809, 7.64, 15.655], [2.51, 6.451, 9.992], [3.01, 3.944, 6.754], [10.464, 6.344, 6.903], [6.355, 4.455, 5.539], [4.367, 0.51, 7.317], [10.281, 4.597, 12.481], [2.355, 3.876, 11.806], [6.341, 6.276, 9.418], [2.219, 2.569, 7.065], [7.271, 3.165, 5.954], [0.396, 2.116, 9.329], [5.396, 7.644, 9.565], [9.401, 7.14, 5.896], [5.075, 1.674, 8.219], [7.386, 2.068, 21.047], [9.253, 10.077, 24.263], [4.121, 9.941, 20.771], [5.534, 2.266, 18.99], [5.753, 8.613, 22.869], [9.135, 5.997, 20.61], [2.253, 0.836, 22.683], [2.254, 3.362, 22.871], [7.504, 0.87, 24.638], [7.64, 8.694, 19.208], [0.536, 9.813, 20.738], [0.265, 8.833, 17.039], [7.502, 7.495, 23.159], [4.001, 6.121, 24.63], [3.527, 3.956, 17.627], [2.873, 5.99, 17.076], [2.254, 10.078, 24.264], [4.004, 8.929, 24.69], [9.251, 0.831, 22.68], [5.762, 0.692, 20.511], [3.808, 6.494, 18.834], [10.381, 3.722, 17.14], [4.126, 4.721, 20.734], [7.487, 7.304, 21.029], [7.602, 3.334, 19.512], [4.003, 0.871, 24.634], [2.253, 8.611, 22.872], [4.793, 8.404, 16.828], [5.754, 6.087, 22.678], [2.416, 6.056, 20.358], [4.003, 2.246, 23.163], [9.253, 3.356, 22.874], [5.753, 4.83, 24.259], [7.5, 3.681, 24.689], [4.002, 7.497, 23.161], [0.446, 2.79, 19.035], [7.502, 8.929, 24.686], [4.313, 8.556, 19.184], [3.992, 1.915, 21.097], [0.504, 3.678, 24.689], [4.088, 7.351, 21.014], [5.754, 10.08, 24.263], [9.255, 8.608, 22.871], [0.5, 6.119, 24.639], [9.316, 0.533, 20.574], [1.475, 6.656, 18.509], [9.256, 6.08, 22.678], [2.302, 0.323, 20.592], [2.247, 6.085, 22.68], [4.004, 3.68, 24.689], [9.491, 4.324, 19.544], [0.446, 8.396, 19.063], [0.503, 7.491, 23.164], [0.566, 1.249, 17.461], [5.75, 5.937, 20.417], [2.398, 9.236, 19.068], [0.504, 8.928, 24.69], [7.502, 6.122, 24.63], [7.408, 4.793, 20.891], [2.253, 4.829, 24.262], [7.502, 2.243, 23.164], [0.573, 6.995, 20.95], [1.793, 4.211, 19.776], [0.503, 2.243, 23.163], [5.753, 3.363, 22.868], [7.538, 10.081, 20.799], [1.106, 5.842, 10.574], [0.45, 1.936, 20.955], [5.756, 0.837, 22.682], [9.253, 4.828, 24.263], [0.501, 0.868, 24.634], [2.323, 1.713, 19.121], [1.764, 0.393, 12.648], [10.261, 0.0, 16.51], [6.473, 7.153, 16.702], [7.347, 8.512, 12.448], [5.456, 3.729, 17.035], [1.327, 6.763, 14.404], [7.661, 8.561, 17.254], [8.897, 4.213, 14.602], [9.371, 9.812, 18.933], [3.661, 3.178, 19.55], [0.121, 3.286, 10.403], [3.822, 10.306, 15.202], [6.098, 7.294, 18.91], [9.858, 6.63, 13.956], [8.906, 4.274, 16.412], [8.642, 0.444, 16.403], [2.633, 0.73, 10.926], [5.838, 9.874, 18.969], [6.197, 4.667, 18.725], [9.075, 1.907, 19.099], [7.681, 5.501, 12.667], [9.202, 7.266, 19.126], [7.591, 3.249, 17.101], [5.346, 0.864, 14.475], [5.365, 2.54, 15.461], [5.151, 5.635, 16.346]]}, "structure_after_r2SCAN": {"cell_angstrom": [10.5, 10.5, 30.0], "elements": "O Si O O O O O O O O O O O Si Si Si O O Si Si O O O O Si Si O Si Si O Si O Si O O O O Si O Si Si O O O Si O O O O O Si O O O O O O O Si O Si O Si O O Si Si Si Si O O O O Hf O O O Hf O O O Hf O O Hf O O Hf Hf O O Hf O O O O Hf O O O O Hf Hf O Hf O Hf Hf O Hf O O O Hf O O Hf O O Hf O O O Hf Hf O Hf O O O O Hf Hf O O Hf O O O O O Hf O O O Mo Sn O Sn Sn O O O Sn O O O O Mo O Sn O O O O O O Sn O O", "tags": "10011000111011110011001000001110011011000111110101101001111000011100110012112122211122112221111112212122222121121222112122112111221221122111222111111111111111111111111111", "positions_angstrom": [[7.636, 7.359, 14.697], [8.002, 7.991, 6.195], [7.133, 3.147, 7.566], [7.919, 6.561, 9.59], [0.751, 0.476, 9.739], [8.863, 3.274, 5.658], [6.727, 7.056, 5.809], [1.797, 2.548, 8.645], [8.16, 0.513, 11.592], [9.058, 5.941, 16.952], [1.727, 8.635, 13.525], [3.029, 1.208, 6.731], [10.089, 9.46, 12.333], [6.918, 8.496, 13.847], [9.252, 5.426, 13.335], [4.454, 8.592, 15.344], [7.755, 9.486, 5.534], [6.931, 1.698, 5.31], [6.542, 4.602, 12.057], [3.502, 5.066, 12.38], [6.109, 5.636, 7.942], [7.339, 0.576, 7.67], [7.241, 3.136, 12.11], [2.779, 5.827, 8.547], [5.842, 5.8, 6.354], [6.678, 1.872, 8.437], [9.803, 2.257, 8.114], [6.895, 0.259, 6.111], [4.147, 8.745, 9.568], [1.327, 5.655, 15.944], [0.881, 4.283, 11.345], [10.271, 7.116, 8.326], [10.006, 3.238, 6.796], [2.6, 8.055, 9.767], [2.809, 5.843, 13.564], [5.298, 10.439, 6.113], [6.148, 5.131, 10.551], [6.954, 1.616, 11.609], [10.113, 4.796, 7.242], [2.876, 5.554, 6.947], [8.895, 7.682, 8.985], [5.026, 4.563, 12.716], [5.71, 1.115, 12.519], [5.292, 8.186, 13.976], [8.652, 9.458, 11.598], [0.065, -0.091, 14.813], [8.03, 8.326, 7.78], [3.601, 6.05, 11.063], [1.516, 6.285, 6.362], [7.142, 9.999, 14.447], [0.686, 9.87, 13.466], [4.183, 9.732, 8.279], [6.819, 1.886, 10.005], [0.881, 2.665, 6.146], [4.234, 6.1, 6.224], [9.044, 8.828, 10.127], [3.969, 9.823, 10.819], [3.221, 7.535, 15.658], [2.452, 6.391, 10.0], [3.01, 3.944, 6.754], [10.464, 6.344, 6.903], [6.355, 4.455, 5.539], [4.367, 0.51, 7.317], [10.216, 4.545, 12.38], [2.39, 3.912, 11.882], [6.334, 6.264, 9.428], [2.219, 2.569, 7.065], [7.271, 3.165, 5.954], [0.428, 2.033, 9.297], [5.337, 7.633, 9.554], [9.401, 7.14, 5.896], [5.075, 1.674, 8.219], [7.91, 2.0, 20.892], [9.828, 9.988, 24.124], [4.642, 9.894, 20.608], [6.071, 2.258, 18.783], [6.328, 8.525, 22.73], [9.742, 5.954, 20.488], [2.828, 0.748, 22.544], [2.829, 3.273, 22.732], [8.079, 0.782, 24.5], [8.145, 8.625, 19.134], [1.035, 9.743, 20.503], [0.683, 8.672, 16.814], [8.077, 7.406, 23.02], [4.577, 6.032, 24.491], [4.066, 3.955, 17.45], [3.113, 5.838, 17.012], [2.829, 9.99, 24.125], [4.579, 8.84, 24.551], [9.826, 0.742, 22.541], [6.301, 0.646, 20.373], [4.172, 6.547, 18.543], [11.067, 3.581, 17.018], [4.689, 4.694, 20.52], [8.035, 7.23, 20.888], [8.187, 3.315, 19.402], [4.579, 0.782, 24.495], [2.829, 8.523, 22.733], [5.344, 8.376, 16.699], [6.329, 5.999, 22.539], [2.965, 6.004, 20.261], [4.578, 2.157, 23.024], [9.828, 3.268, 22.735], [6.328, 4.742, 24.12], [8.075, 3.592, 24.55], [4.577, 7.408, 23.022], [1.002, 2.736, 18.89], [8.077, 8.84, 24.547], [4.831, 8.51, 19.029], [4.548, 1.867, 20.922], [1.08, 3.589, 24.55], [4.655, 7.26, 20.827], [6.329, 9.991, 24.124], [9.83, 8.519, 22.732], [1.076, 6.03, 24.5], [9.879, 0.479, 20.466], [1.833, 6.492, 18.424], [9.832, 5.992, 22.539], [2.813, 0.268, 20.438], [2.823, 5.996, 22.541], [4.579, 3.592, 24.55], [10.067, 4.318, 19.358], [0.989, 8.346, 18.772], [1.078, 7.403, 23.025], [0.845, 1.032, 17.35], [6.364, 5.865, 20.339], [2.922, 9.16, 18.897], [1.079, 8.839, 24.552], [8.078, 6.033, 24.492], [8.03, 4.722, 20.809], [2.828, 4.74, 24.123], [8.077, 2.155, 23.026], [1.146, 6.889, 20.859], [2.364, 4.156, 19.62], [1.079, 2.154, 23.024], [6.328, 3.274, 22.73], [8.115, 10.008, 20.661], [1.072, 5.697, 10.488], [1.058, 1.839, 20.826], [6.331, 0.748, 22.543], [9.828, 4.74, 24.124], [1.076, 0.78, 24.496], [2.854, 1.644, 18.919], [1.599, 0.534, 12.692], [10.21, -0.124, 16.718], [7.038, 7.118, 16.599], [7.512, 8.543, 12.304], [6.068, 3.718, 16.974], [1.454, 6.959, 14.514], [8.239, 8.545, 17.136], [9.204, 4.401, 14.643], [9.864, 9.826, 18.663], [4.201, 3.117, 19.38], [0.236, 3.016, 10.542], [4.155, 10.198, 15.131], [6.605, 7.242, 18.781], [10.101, 6.739, 13.695], [9.611, 4.403, 16.422], [8.695, 0.597, 16.624], [2.114, -0.185, 10.993], [6.386, 9.835, 18.843], [6.768, 4.663, 18.667], [9.652, 1.886, 19.047], [7.738, 5.517, 12.698], [9.757, 7.31, 19.085], [8.262, 3.378, 17.057], [5.697, 0.804, 14.519], [5.905, 2.481, 15.429], [5.899, 5.537, 16.162]]}, "run_times": ["melt and quench of 2 cells with the learned potential PET-MAD, 64 runs (170 atoms): 3,435 to 5,877 s each on 4 vCPUs (AMD EPYC, Intel Xeon).", "r²SCAN relaxation, 128 runs (170 atoms): 149 to 1,060 s each on 16 vCPUs (AMD EPYC, Intel Xeon).", "HSE06 single point, 3 runs (170 atoms): 478 to 799 s each on 16 vCPUs (AMD EPYC, Intel Xeon)."]}